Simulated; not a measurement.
{"formula": "Au3SbS3", "space_group": "P2_1/c", "property": "Mössbauer parameters", "of": {"nucleus": "121Sb"}, "method": {"name": "r²SCAN+rVV10", "program": "dft", "known_error": "In our tests its isomer shifts missed 16 measured ones by 0.5 mm/s on average, and its quadrupole couplings missed 83 measured ones of various elements, three of them Sb's, by 10% in the median."}, "notes": ["The parameters are for atoms at rest. Velocities are for the γ ray of 37.13 keV. The coupling is eQVzz, for the ground level's tabulated quadrupole moment Q of −543 mb (Stone, IAEA, INDC(NDS)-0833, 2021).", "The isomer shift is against InSb, from the density at the nucleus by a straight line that is fitted to the measured shifts of 16 sites. In our tests that line put InSb itself at +0.47 mm/s, and not at zero. How well it ranks similar crystals hasn't been tested.", "Spin–orbit coupling is left out, which can move the gradients at and beside Au and Sb. In our tests it moved some heavy elements' by next to nothing, and Bi's in Bi₂Se₃ by over half.", "The remaining notes are on the crystal's structure and ground state.", "Without spin–orbit coupling, a narrow gap in r²SCAN+rVV10 of a compound of Sb, Te, Hg or Tl can be too wide as well as too narrow.", "With spin–orbit coupling a gap in r²SCAN+rVV10 is usually too narrow, so it needn't be nearer the real one than the gap without."], "caution": "The crystal's structure or ground state is in some doubt; see the notes after the results.", "structure": {"cell": {"a": 6.326, "b": 15.026, "c": 6.969, "beta": 112.1}, "sites": [["Au", "4e", -0.0153, 0.248, 0.3635], ["Au", "4e", 0.05, 0.5894, 0.9045], ["Au", "4e", 0.459, 0.2271, 0.8759], ["Sb", "4e", 0.2827, 0.0329, 0.1637], ["S", "4e", 0.0421, 0.6477, 0.3988], ["S", "4e", 0.3325, 0.08, 0.8256], ["S", "4e", 0.4419, 0.6239, 0.0617]], "relaxed_in": "r²SCAN+rVV10", "starting_structure": "a guess, made by putting other elements into another crystal's structure, and relaxing or resizing it with learned potentials"}, "values": {"sites": {"Sb": {"isomer_shift_mm_per_s": -5.5, "quadrupole_coupling_mm_per_s": 7.7, "Vzz_1e21_V_per_m2": -17.6, "asymmetry": 0.09, "Vzz_axis": "at 48° to its shortest bond (to S)"}}}, "ground_state": {"method": "r²SCAN+rVV10", "program": "dft", "energy_above_hull_meV_per_atom": 40, "magnetic_order": "none"}, "notes_on_the_results": {"notes": ["By Löwdin's projections, Sb's valence shell holds 1.85 s and 2.48 p electrons, of which the p orbital along the axis of Vzz holds 0.95 electrons, and the two across it 0.77 each on average. These counts move charge from anions to cations, so they compare only between sites with like neighbours, and to about 0.03 electron. In our tests an imbalance of under 0.2 electron followed the gradient poorly. In a few test crystals an s electron was worth about −19 mm/s of shift, and a p electron +1.", "The remaining notes are on the crystal's structure and ground state.", "The crystal's strongest bonds, judged by their lengths, formed layers before its relaxation, and now form a three-dimensional network.", "Another structure of this formula, one built by analogy with a form of Ag₃SbS₃, in space group R3c, lies 40 meV per atom below the crystal.", "The ground state's band edges weren't searched for again with spin–orbit coupling, so its gap with that may be too wide."]}, "run_times": {"this_property": ["r²SCAN+rVV10 single point with electric field gradients (28 atoms, 72 k-points): 35 s on 16 vCPUs (Intel Xeon).", "r²SCAN+rVV10 single point (28 atoms, 72 k-points): 83 s on 16 vCPUs (Intel Xeon).", "Together these used 31 vCPU-minutes."]}}